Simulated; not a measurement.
{"series": "interstitial H in a stack of Si₂N₂O on Si(001), by its depth at interface 2, Si(001) under Si₂N₂O", "what_changes": "its depth, and with it the local bonds and strain, and the potential of any built-in field, which in a glass is an accident of this small cell", "about": "These values are gathered from the members' own records, and the series may have further members that aren't given here. A pair of members is compared in the methods that have both. The methods disagree on it if two put it in opposite orders, each by more than any stated margin, and it's otherwise too close to tell if one is within that margin. Signs are counted likewise. A percentage is null where the mean size is within the margin. Agreement between methods doesn't show that they're right.", "quantities": [{"quantity": "the formation energy of charge +1, in eV, with atoms exchanged with their elements and the Fermi level at the valence edge of Si", "methods_and_checks": ["Plane-wave PAW DFT, with waves that fade out about a cutoff of 510 eV and end at 561, the one k-point (¼, ¼, ¼) and 0.01 eV of Gaussian smearing. The meta-GGA r²SCAN and the screened hybrid HSE06 each relaxed all the atoms, at a fixed lattice. Each cell is a periodic stack of 200 to 350 atoms or so, and a charge's images are corrected for in a model of layered dielectrics. Each charge has the lowest form that a search found near that site with the charge kept at the defect. Where a level lies outside the stack's gap, one of its charges is only metastable, and may lie several eV over a form that gives its carrier to the bands. A layer's band edges are calculated apart, in the same functional on a k-mesh, and lined up by the potential at its inner atoms. They are the bulk material's, and lack a thin layer's confinement, though a monolayer's are those of the lone sheet. A crystal's have r²SCAN's shift from spin–orbit coupling, which nothing else has, and a glass's lie in the tails of its bands. Against 10 measured levels of dangling bonds at Si and SiC under SiO₂, HSE06 was 0.58 eV off on average (28% of the gap). That failed our check, as it did no better between like cases than predicting no change. On Si its +1/0 levels were on average 0.31 eV too low (28%), and its 0/−1 levels 0.13 eV too high (12%). On SiC those of a C adatom over a second-layer C, which may not be the measured centre, were 2.01 eV too high (62%). Against 46 measured levels of main-group defects in bulk crystals, placed in the middle of such stacks' channels, HSE06 gave a value for 43, and was 0.13 eV off on average (7% of the gap). That missed our marks, but beat predicting no change between like cases. Against 24 measured levels of transition metals placed likewise, HSE06 was 0.18 eV off on average (13% of the gap). That passed our check. Against 9 measured levels in insulators, which are less surely assigned, HSE06 gave a value for 7, and was 0.54 eV off on average (8% of the insulator's calculated gap), mostly too low. That missed our marks, but beat predicting no change between like cases. Against 36 measured valence offsets at insulators, HSE06 was 0.73 eV off on average (36% of their size), mostly too low. That missed our marks, but beat predicting no change between like cases. HSE06's isotropic hyperfine couplings were a median of 22% from 9 measured ones. That missed our marks, but beat predicting no change between like cases."], "members": [{"member": "3.1 Å into the amorphous Si₂N₂O from interface 1, Si(001) under Si₂N₂O (started beside N129)", "HSE06": -1.4, "HISS": -1.57, "r²SCAN": -1.04}, {"member": "4.3 Å into the amorphous Si₂N₂O from interface 2, Si(001) under Si₂N₂O (started beside N132)", "HSE06": -0.3, "HISS": -0.49, "r²SCAN": 0.02}, {"member": "2.0 Å into the amorphous Si₂N₂O from interface 2, Si(001) under Si₂N₂O (started beside N135)", "HSE06": -0.33, "HISS": -0.54, "r²SCAN": -0.02}, {"member": "0.3 Å into the amorphous Si₂N₂O from interface 2, Si(001) under Si₂N₂O (started beside N124)", "note": "In charge −1 the atoms ended in different forms in HSE06 and r²SCAN, so part of their difference is one of structure. In HSE06's charge 0 and −1 the H is no atom or hydride, but still a proton on an anion, and each electron beyond charge +1 lies on the stack's own atoms beside it.", "HSE06": -1.09, "HISS": -1.34, "r²SCAN": -0.68}, {"member": "1.4 Å into the Si from interface 2, Si(001) under Si₂N₂O (started beside Si6)", "HISS": -0.06, "r²SCAN": 0.42}, {"member": "1.4 Å into the Si from interface 2, Si(001) under Si₂N₂O (started beside Si25)", "HISS": -0.06, "r²SCAN": 0.42}, {"member": "5.6 Å into the Si from interface 1, Si(001) under Si₂N₂O (started beside Si61)", "HSE06": 0.8, "HISS": 0.61}]}, {"quantity": "the level +1/0, in eV over the valence edge of Si", "methods_and_checks": ["Plane-wave PAW DFT, with waves that fade out about a cutoff of 510 eV and end at 561, the one k-point (¼, ¼, ¼) and 0.01 eV of Gaussian smearing. The meta-GGA r²SCAN and the screened hybrid HSE06 each relaxed all the atoms, at a fixed lattice. Each cell is a periodic stack of 200 to 350 atoms or so, and a charge's images are corrected for in a model of layered dielectrics. Each charge has the lowest form that a search found near that site with the charge kept at the defect. Where a level lies outside the stack's gap, one of its charges is only metastable, and may lie several eV over a form that gives its carrier to the bands. A layer's band edges are calculated apart, in the same functional on a k-mesh, and lined up by the potential at its inner atoms. They are the bulk material's, and lack a thin layer's confinement, though a monolayer's are those of the lone sheet. A crystal's have r²SCAN's shift from spin–orbit coupling, which nothing else has, and a glass's lie in the tails of its bands. Against 10 measured levels of dangling bonds at Si and SiC under SiO₂, HSE06 was 0.58 eV off on average (28% of the gap). That failed our check, as it did no better between like cases than predicting no change. On Si its +1/0 levels were on average 0.31 eV too low (28%), and its 0/−1 levels 0.13 eV too high (12%). On SiC those of a C adatom over a second-layer C, which may not be the measured centre, were 2.01 eV too high (62%). Against 46 measured levels of main-group defects in bulk crystals, placed in the middle of such stacks' channels, HSE06 gave a value for 43, and was 0.13 eV off on average (7% of the gap). That missed our marks, but beat predicting no change between like cases. Against 24 measured levels of transition metals placed likewise, HSE06 was 0.18 eV off on average (13% of the gap). That passed our check. Against 9 measured levels in insulators, which are less surely assigned, HSE06 gave a value for 7, and was 0.54 eV off on average (8% of the insulator's calculated gap), mostly too low. That missed our marks, but beat predicting no change between like cases. Against 36 measured valence offsets at insulators, HSE06 was 0.73 eV off on average (36% of their size), mostly too low. That missed our marks, but beat predicting no change between like cases. HSE06's isotropic hyperfine couplings were a median of 22% from 9 measured ones. That missed our marks, but beat predicting no change between like cases."], "members": [{"member": "in charge +1, 3.1 Å into the amorphous Si₂N₂O from interface 1, Si(001) under Si₂N₂O; in charge 0, 4.5 Å into the amorphous Si₂N₂O from interface 2, Si(001) under Si₂N₂O (started beside N129)", "note": "In HSE06 these two charges are never the lowest together.", "HSE06": 4.03, "HISS": 4.29, "TASK": 3.93, "r²SCAN": 3.58}, {"member": "in charge +1, 2.0 Å into the amorphous Si₂N₂O from interface 2, Si(001) under Si₂N₂O; in charge 0, 0.1 Å into the amorphous Si₂N₂O from interface 2, Si(001) under Si₂N₂O (started beside N135)", "note": "In HSE06 these two charges are never the lowest together."}, {"member": "in charge +1, 0.3 Å into the amorphous Si₂N₂O from interface 2, Si(001) under Si₂N₂O; in charge 0, 0.4 Å into the amorphous Si₂N₂O from interface 2, Si(001) under Si₂N₂O (started beside N124)", "note": "In HSE06 these two charges are never the lowest together. In charge −1 the atoms ended in different forms in HSE06 and r²SCAN, so part of their difference is one of structure. In HSE06's charge 0 and −1 the H is no atom or hydride, but still a proton on an anion, and each electron beyond charge +1 lies on the stack's own atoms beside it.", "HSE06": 1.72, "HISS": 1.95, "TASK": 1.46, "r²SCAN": 1.31}, {"member": "in charge +1, 1.4 Å into the Si from interface 2, Si(001) under Si₂N₂O; in charge 0, 1.3 Å into the Si from interface 2, Si(001) under Si₂N₂O (started beside Si6)", "note": "In HSE06 these two charges are never the lowest together."}, {"member": "in charge +1, 1.4 Å into the Si from interface 2, Si(001) under Si₂N₂O; in charge 0, 1.3 Å into the Si from interface 2, Si(001) under Si₂N₂O (started beside Si25)"}, {"member": "in charge +1, 5.6 Å into the Si from interface 1, Si(001) under Si₂N₂O; in charge 0, 5.6 Å into the Si from interface 1, Si(001) under Si₂N₂O (started beside Si61)", "note": "In HSE06 these two charges are never the lowest together.", "HSE06": 0.95, "HISS": 1.2, "r²SCAN": 0.63}]}, {"quantity": "the level +1/−1, in eV over the valence edge of Si", "methods_and_checks": ["Plane-wave PAW DFT, with waves that fade out about a cutoff of 510 eV and end at 561, the one k-point (¼, ¼, ¼) and 0.01 eV of Gaussian smearing. The meta-GGA r²SCAN and the screened hybrid HSE06 each relaxed all the atoms, at a fixed lattice. Each cell is a periodic stack of 200 to 350 atoms or so, and a charge's images are corrected for in a model of layered dielectrics. Each charge has the lowest form that a search found near that site with the charge kept at the defect. Where a level lies outside the stack's gap, one of its charges is only metastable, and may lie several eV over a form that gives its carrier to the bands. A layer's band edges are calculated apart, in the same functional on a k-mesh, and lined up by the potential at its inner atoms. They are the bulk material's, and lack a thin layer's confinement, though a monolayer's are those of the lone sheet. A crystal's have r²SCAN's shift from spin–orbit coupling, which nothing else has, and a glass's lie in the tails of its bands. Against 10 measured levels of dangling bonds at Si and SiC under SiO₂, HSE06 was 0.58 eV off on average (28% of the gap). That failed our check, as it did no better between like cases than predicting no change. On Si its +1/0 levels were on average 0.31 eV too low (28%), and its 0/−1 levels 0.13 eV too high (12%). On SiC those of a C adatom over a second-layer C, which may not be the measured centre, were 2.01 eV too high (62%). Against 46 measured levels of main-group defects in bulk crystals, placed in the middle of such stacks' channels, HSE06 gave a value for 43, and was 0.13 eV off on average (7% of the gap). That missed our marks, but beat predicting no change between like cases. Against 24 measured levels of transition metals placed likewise, HSE06 was 0.18 eV off on average (13% of the gap). That passed our check. Against 9 measured levels in insulators, which are less surely assigned, HSE06 gave a value for 7, and was 0.54 eV off on average (8% of the insulator's calculated gap), mostly too low. That missed our marks, but beat predicting no change between like cases. Against 36 measured valence offsets at insulators, HSE06 was 0.73 eV off on average (36% of their size), mostly too low. That missed our marks, but beat predicting no change between like cases. HSE06's isotropic hyperfine couplings were a median of 22% from 9 measured ones. That missed our marks, but beat predicting no change between like cases."], "members": [{"member": "in charge +1, 3.1 Å into the amorphous Si₂N₂O from interface 1, Si(001) under Si₂N₂O; in charge −1, 4.0 Å into the amorphous Si₂N₂O from interface 2, Si(001) under Si₂N₂O (started beside N129)", "HSE06": 1.95, "HISS": 2.2, "TASK": 1.64}, {"member": "in charge +1, 4.3 Å into the amorphous Si₂N₂O from interface 2, Si(001) under Si₂N₂O; in charge −1, 3.0 Å into the amorphous Si₂N₂O from interface 2, Si(001) under Si₂N₂O (started beside N132)", "HSE06": 1.2, "HISS": 1.43, "TASK": 0.83}, {"member": "in charge +1, 2.0 Å into the amorphous Si₂N₂O from interface 2, Si(001) under Si₂N₂O; in charge −1, 1.4 Å into the Si from interface 2, Si(001) under Si₂N₂O (started beside N135)", "HISS": 1.24, "TASK": 0.65, "r²SCAN": 0.66}, {"member": "in charge +1, 0.3 Å into the amorphous Si₂N₂O from interface 2, Si(001) under Si₂N₂O; in charge −1, 0.2 Å into the amorphous Si₂N₂O from interface 2, Si(001) under Si₂N₂O (started beside N124)", "note": "In charge −1 the atoms ended in different forms in HSE06 and r²SCAN, so part of their difference is one of structure. In HSE06's charge 0 and −1 the H is no atom or hydride, but still a proton on an anion, and each electron beyond charge +1 lies on the stack's own atoms beside it.", "HSE06": 1.32, "TASK": 1.1, "r²SCAN": 0.99}, {"member": "in charge +1, 1.4 Å into the Si from interface 2, Si(001) under Si₂N₂O; in charge −1, 1.4 Å into the Si from interface 2, Si(001) under Si₂N₂O (started beside Si6)", "HSE06": 0.71, "HISS": 1.0, "TASK": 0.45, "r²SCAN": 0.44}, {"member": "in charge +1, 5.6 Å into the Si from interface 1, Si(001) under Si₂N₂O; in charge −1, 7.4 Å into the Si from interface 1, Si(001) under Si₂N₂O (started beside Si61)", "HISS": 1.09, "TASK": 0.63}]}, {"quantity": "the formation energy of charge 0, in eV, with atoms exchanged with their elements", "methods_and_checks": ["Plane-wave PAW DFT, with waves that fade out about a cutoff of 510 eV and end at 561, the one k-point (¼, ¼, ¼) and 0.01 eV of Gaussian smearing. The meta-GGA r²SCAN and the screened hybrid HSE06 each relaxed all the atoms, at a fixed lattice. Each cell is a periodic stack of 200 to 350 atoms or so, and a charge's images are corrected for in a model of layered dielectrics. Each charge has the lowest form that a search found near that site with the charge kept at the defect. Where a level lies outside the stack's gap, one of its charges is only metastable, and may lie several eV over a form that gives its carrier to the bands. A layer's band edges are calculated apart, in the same functional on a k-mesh, and lined up by the potential at its inner atoms. They are the bulk material's, and lack a thin layer's confinement, though a monolayer's are those of the lone sheet. A crystal's have r²SCAN's shift from spin–orbit coupling, which nothing else has, and a glass's lie in the tails of its bands. Against 10 measured levels of dangling bonds at Si and SiC under SiO₂, HSE06 was 0.58 eV off on average (28% of the gap). That failed our check, as it did no better between like cases than predicting no change. On Si its +1/0 levels were on average 0.31 eV too low (28%), and its 0/−1 levels 0.13 eV too high (12%). On SiC those of a C adatom over a second-layer C, which may not be the measured centre, were 2.01 eV too high (62%). Against 46 measured levels of main-group defects in bulk crystals, placed in the middle of such stacks' channels, HSE06 gave a value for 43, and was 0.13 eV off on average (7% of the gap). That missed our marks, but beat predicting no change between like cases. Against 24 measured levels of transition metals placed likewise, HSE06 was 0.18 eV off on average (13% of the gap). That passed our check. Against 9 measured levels in insulators, which are less surely assigned, HSE06 gave a value for 7, and was 0.54 eV off on average (8% of the insulator's calculated gap), mostly too low. That missed our marks, but beat predicting no change between like cases. Against 36 measured valence offsets at insulators, HSE06 was 0.73 eV off on average (36% of their size), mostly too low. That missed our marks, but beat predicting no change between like cases. HSE06's isotropic hyperfine couplings were a median of 22% from 9 measured ones. That missed our marks, but beat predicting no change between like cases."], "members": [{"member": "4.5 Å into the amorphous Si₂N₂O from interface 2, Si(001) under Si₂N₂O (started beside N129)", "HSE06": 2.63, "HISS": 2.72, "r²SCAN": 2.54}, {"member": "0.4 Å into the amorphous Si₂N₂O from interface 2, Si(001) under Si₂N₂O (started beside N124)", "note": "In charge −1 the atoms ended in different forms in HSE06 and r²SCAN, so part of their difference is one of structure. In HSE06's charge 0 and −1 the H is no atom or hydride, but still a proton on an anion, and each electron beyond charge +1 lies on the stack's own atoms beside it.", "HSE06": 0.63, "HISS": 0.62, "r²SCAN": 0.63}, {"member": "0.1 Å into the amorphous Si₂N₂O from interface 2, Si(001) under Si₂N₂O (started beside N135)"}, {"member": "1.3 Å into the Si from interface 2, Si(001) under Si₂N₂O (started beside Si6)"}, {"member": "1.3 Å into the Si from interface 2, Si(001) under Si₂N₂O (started beside Si25)", "HISS": 0.95}, {"member": "5.6 Å into the Si from interface 1, Si(001) under Si₂N₂O (started beside Si61)", "HSE06": 1.75, "HISS": 1.81, "r²SCAN": 1.64}]}, {"quantity": "the level 0/−1, in eV over the valence edge of Si", "methods_and_checks": ["Plane-wave PAW DFT, with waves that fade out about a cutoff of 510 eV and end at 561, the one k-point (¼, ¼, ¼) and 0.01 eV of Gaussian smearing. The meta-GGA r²SCAN and the screened hybrid HSE06 each relaxed all the atoms, at a fixed lattice. Each cell is a periodic stack of 200 to 350 atoms or so, and a charge's images are corrected for in a model of layered dielectrics. Each charge has the lowest form that a search found near that site with the charge kept at the defect. Where a level lies outside the stack's gap, one of its charges is only metastable, and may lie several eV over a form that gives its carrier to the bands. A layer's band edges are calculated apart, in the same functional on a k-mesh, and lined up by the potential at its inner atoms. They are the bulk material's, and lack a thin layer's confinement, though a monolayer's are those of the lone sheet. A crystal's have r²SCAN's shift from spin–orbit coupling, which nothing else has, and a glass's lie in the tails of its bands. Against 10 measured levels of dangling bonds at Si and SiC under SiO₂, HSE06 was 0.58 eV off on average (28% of the gap). That failed our check, as it did no better between like cases than predicting no change. On Si its +1/0 levels were on average 0.31 eV too low (28%), and its 0/−1 levels 0.13 eV too high (12%). On SiC those of a C adatom over a second-layer C, which may not be the measured centre, were 2.01 eV too high (62%). Against 46 measured levels of main-group defects in bulk crystals, placed in the middle of such stacks' channels, HSE06 gave a value for 43, and was 0.13 eV off on average (7% of the gap). That missed our marks, but beat predicting no change between like cases. Against 24 measured levels of transition metals placed likewise, HSE06 was 0.18 eV off on average (13% of the gap). That passed our check. Against 9 measured levels in insulators, which are less surely assigned, HSE06 gave a value for 7, and was 0.54 eV off on average (8% of the insulator's calculated gap), mostly too low. That missed our marks, but beat predicting no change between like cases. Against 36 measured valence offsets at insulators, HSE06 was 0.73 eV off on average (36% of their size), mostly too low. That missed our marks, but beat predicting no change between like cases. HSE06's isotropic hyperfine couplings were a median of 22% from 9 measured ones. That missed our marks, but beat predicting no change between like cases."], "members": [{"member": "in charge 0, 4.5 Å into the amorphous Si₂N₂O from interface 2, Si(001) under Si₂N₂O; in charge −1, 4.0 Å into the amorphous Si₂N₂O from interface 2, Si(001) under Si₂N₂O (started beside N129)", "note": "In HSE06 these two charges are never the lowest together.", "HSE06": -0.12, "HISS": 0.12, "TASK": -0.64, "r²SCAN": -0.35}, {"member": "in charge 0, 0.4 Å into the amorphous Si₂N₂O from interface 2, Si(001) under Si₂N₂O; in charge −1, 0.2 Å into the amorphous Si₂N₂O from interface 2, Si(001) under Si₂N₂O (started beside N124)", "note": "In HSE06 these two charges are never the lowest together. In charge −1 the atoms ended in different forms in HSE06 and r²SCAN, so part of their difference is one of structure. In HSE06's charge 0 and −1 the H is no atom or hydride, but still a proton on an anion, and each electron beyond charge +1 lies on the stack's own atoms beside it.", "HSE06": 0.92, "HISS": 1.28, "TASK": 0.74, "r²SCAN": 0.67}, {"member": "in charge 0, 0.1 Å into the amorphous Si₂N₂O from interface 2, Si(001) under Si₂N₂O; in charge −1, 1.4 Å into the Si from interface 2, Si(001) under Si₂N₂O (started beside N135)", "note": "In HSE06 these two charges are never the lowest together."}, {"member": "in charge 0, 1.3 Å into the Si from interface 2, Si(001) under Si₂N₂O; in charge −1, 1.4 Å into the Si from interface 2, Si(001) under Si₂N₂O (started beside Si6)", "note": "In HSE06 these two charges are never the lowest together."}, {"member": "in charge 0, 1.3 Å into the Si from interface 2, Si(001) under Si₂N₂O; in charge −1, 1.9 Å into the Si from interface 2, Si(001) under Si₂N₂O (started beside Si25)", "HISS": 1.37, "r²SCAN": 0.7}, {"member": "in charge 0, 5.6 Å into the Si from interface 1, Si(001) under Si₂N₂O; in charge −1, 7.4 Å into the Si from interface 1, Si(001) under Si₂N₂O (started beside Si61)", "note": "In HSE06 these two charges are never the lowest together.", "HSE06": 0.67, "HISS": 0.97, "TASK": 0.53, "r²SCAN": 0.51}]}, {"quantity": "the formation energy of charge −1, in eV, with atoms exchanged with their elements and the Fermi level at the valence edge of Si", "methods_and_checks": ["Plane-wave PAW DFT, with waves that fade out about a cutoff of 510 eV and end at 561, the one k-point (¼, ¼, ¼) and 0.01 eV of Gaussian smearing. The meta-GGA r²SCAN and the screened hybrid HSE06 each relaxed all the atoms, at a fixed lattice. Each cell is a periodic stack of 200 to 350 atoms or so, and a charge's images are corrected for in a model of layered dielectrics. Each charge has the lowest form that a search found near that site with the charge kept at the defect. Where a level lies outside the stack's gap, one of its charges is only metastable, and may lie several eV over a form that gives its carrier to the bands. A layer's band edges are calculated apart, in the same functional on a k-mesh, and lined up by the potential at its inner atoms. They are the bulk material's, and lack a thin layer's confinement, though a monolayer's are those of the lone sheet. A crystal's have r²SCAN's shift from spin–orbit coupling, which nothing else has, and a glass's lie in the tails of its bands. Against 10 measured levels of dangling bonds at Si and SiC under SiO₂, HSE06 was 0.58 eV off on average (28% of the gap). That failed our check, as it did no better between like cases than predicting no change. On Si its +1/0 levels were on average 0.31 eV too low (28%), and its 0/−1 levels 0.13 eV too high (12%). On SiC those of a C adatom over a second-layer C, which may not be the measured centre, were 2.01 eV too high (62%). Against 46 measured levels of main-group defects in bulk crystals, placed in the middle of such stacks' channels, HSE06 gave a value for 43, and was 0.13 eV off on average (7% of the gap). That missed our marks, but beat predicting no change between like cases. Against 24 measured levels of transition metals placed likewise, HSE06 was 0.18 eV off on average (13% of the gap). That passed our check. Against 9 measured levels in insulators, which are less surely assigned, HSE06 gave a value for 7, and was 0.54 eV off on average (8% of the insulator's calculated gap), mostly too low. That missed our marks, but beat predicting no change between like cases. Against 36 measured valence offsets at insulators, HSE06 was 0.73 eV off on average (36% of their size), mostly too low. That missed our marks, but beat predicting no change between like cases. HSE06's isotropic hyperfine couplings were a median of 22% from 9 measured ones. That missed our marks, but beat predicting no change between like cases."], "members": [{"member": "4.0 Å into the amorphous Si₂N₂O from interface 2, Si(001) under Si₂N₂O (started beside N129)", "HSE06": 2.51, "HISS": 2.83, "r²SCAN": 2.18}, {"member": "3.0 Å into the amorphous Si₂N₂O from interface 2, Si(001) under Si₂N₂O (started beside N132)", "HSE06": 2.1, "HISS": 2.37, "r²SCAN": 1.8}, {"member": "0.2 Å into the amorphous Si₂N₂O from interface 2, Si(001) under Si₂N₂O (started beside N124)", "note": "In charge −1 the atoms ended in different forms in HSE06 and r²SCAN, so part of their difference is one of structure. In HSE06's charge 0 and −1 the H is no atom or hydride, but still a proton on an anion, and each electron beyond charge +1 lies on the stack's own atoms beside it.", "HSE06": 1.54, "HISS": 1.89, "r²SCAN": 1.3}, {"member": "1.4 Å into the Si from interface 2, Si(001) under Si₂N₂O (started beside N135)", "HSE06": 1.63, "HISS": 1.94, "r²SCAN": 1.3}, {"member": "1.4 Å into the Si from interface 2, Si(001) under Si₂N₂O (started beside Si6)", "HSE06": 1.62, "HISS": 1.93, "r²SCAN": 1.3}, {"member": "1.9 Å into the Si from interface 2, Si(001) under Si₂N₂O (started beside Si25)", "HSE06": 2.01, "HISS": 2.33, "r²SCAN": 1.71}, {"member": "7.4 Å into the Si from interface 1, Si(001) under Si₂N₂O (started beside Si61)", "HSE06": 2.42, "HISS": 2.78, "r²SCAN": 2.15}], "agreement": {"margin": 0.05, "all methods": {"on_each_member's_sign": {"agree": 7, "disagree": 0}, "on_each_pair's_order": {"agree": 16, "disagree": 0, "too_close_to_tell": 5}}, "HISS against HSE06": {"on_each_member's_sign": {"agree": 7, "disagree": 0}, "on_each_pair's_order": {"agree": 16, "disagree": 0, "too_close_to_tell": 5}, "mean_difference": 0.32, "mean_absolute_difference_as_percent_of_the_mean_size": 16.2, "mean_absolute_difference_in_changes_between_members_as_percent_of_their_mean_size": 7.2}, "r²SCAN against HSE06": {"on_each_member's_sign": {"agree": 7, "disagree": 0}, "on_each_pair's_order": {"agree": 17, "disagree": 0, "too_close_to_tell": 4}, "mean_difference": -0.299, "mean_absolute_difference_as_percent_of_the_mean_size": 15.1, "mean_absolute_difference_in_changes_between_members_as_percent_of_their_mean_size": 8.2}}}]}